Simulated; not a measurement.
{"material": "amorphous LaTaO₄ on 4H-SiC", "family": "amorphous insulators on GaN and silicon carbide", "design": {"channel": "4H-SiC", "host": "La", "guest": "Ta", "share": 0.5, "nitrogen": 0}, "what": "one cell of amorphous LaTaO₄", "formula": "La16Ta16O64", "method": "Quenched from the melt with the learned potential PET-MAD, which also gave the vibrations, and relaxed with its cell in r²SCAN (our DFT code). The gap with vibrations is from one snapshot, so its difference from the gap at rest is noisy. A gap is at Γ. It passes over one filled level for every 20 anions, and up to as many empty ones that are spread over fewer than ten atoms. The optical permittivity is from r²SCAN in VASP.", "check_against_measurements": {"summary": "Barriers for holes were compared with 18 photoemission values from three groups, mostly of simple oxides on GaN. A change of insulator within one group's values was 0.63 eV off, against 1.03 eV for predicting no change, but among the metal oxides alone it was hardly better than predicting no change. Barriers for electrons failed the same check (1.6 eV off, no better than no change), and oxynitrides, the interface's own dipole and the other properties are unchecked.", "properties": {"barrier for holes": {"bar": "missed, with an error in a change of 0.63 eV, where 0.5 was allowed and predicting no change gives 1.03", "least_change_taken_as_resolved": "0.65 eV"}}, "failed": {"barrier for electrons": "an error in a change of 1.63 eV, against a bar of 0.50 and 1.60 for predicting no change"}}, "known_limit": "Against 12 measured cases on GaN and SiC, ten of this method's conduction edges were within about 0.8 eV, as often high as low. MgO's was about 3 eV too low, and that of an oxide of Al and Ti 1.5 eV too high. So a change in the barrier for electrons between insulators was no better than predicting none.", "caveats": ["By our own rule, a cell is partly crystallised if its cations' strongest Bragg peak is over half a perfect crystal's. Glassy ones have 0.15 to 0.4 of it, and some lie between.", "The hybrid's gaps of these glasses can miss those of real films by about 2 eV either way. Silica's is 9.9 eV against a measured 8.9 (Afanas'ev and Stesmans, 2000), and MgO's barriers on GaN are 2.3 eV for holes and 0.1 for electrons, against a measured 1.2 and 2.8 (Supardan and colleagues, 2019)."], "quench_ps": 14.4, "partly_crystallised": false, "density_g_cm3": 6.857, "optical_permittivity_zz": 4.065, "gap_ev": {"r2scan": 4.14, "hse06": 5.193, "dielectric_dependent_pbe0": 5.92, "dielectric_dependent_pbe0_with_vibrations": 5.886}, "cations": {"La": {"anions_around": 7.312, "median_bond_angstrom": 2.513}, "Ta": {"anions_around": 5.625, "median_bond_angstrom": 1.942}}, "largest_force_left_ev_angstrom": 0.02, "structure_from_learned_potential": {"lattice_angstrom": [[11.404, 0.0, 0.0], [0.0, 11.404, 0.0], [0.0, 0.0, 11.404]], "sites_fractional": [["O", 0.9034, 0.5077, 0.5759], ["La", 0.2046, 0.1452, 0.5046], ["O", 0.5169, 0.8379, 0.3427], ["O", 0.8944, 0.0912, 0.2004], ["Ta", 0.3888, 0.2853, 0.892], ["O", 0.4807, 0.5096, 0.4631], ["O", 0.8086, 0.7558, 0.6491], ["Ta", 0.8783, 0.6739, 0.8814], ["O", 0.1647, 0.4878, 0.7067], ["O", 0.3958, 0.9427, 0.1475], ["O", 0.0902, 0.6346, 0.4923], ["O", 0.9818, 0.5222, 0.3122], ["O", 0.2547, 0.9355, 0.5004], ["O", 0.7211, 0.7172, 0.9057], ["La", 0.727, 0.8561, 0.4548], ["La", 0.8758, 0.3799, 0.9881], ["O", 0.991, 0.6509, 0.7545], ["O", 0.7895, 0.5123, 0.8105], ["Ta", 0.1883, 0.7866, 0.5012], ["O", 0.4411, 0.5281, 0.6945], ["O", 0.3141, 0.3527, 0.5393], ["O", 0.8724, 0.2797, 0.3474], ["Ta", 0.7792, 0.3741, 0.7082], ["Ta", 0.8551, 0.1563, 0.4695], ["La", 0.2978, 0.6325, 0.8143], ["O", 0.7095, 0.1264, 0.395], ["O", 0.1151, 0.6449, 0.1704], ["O", 0.5075, 0.3293, 0.2092], ["O", 0.6297, 0.0142, 0.047], ["O", 0.5727, 0.5161, 0.042], ["O", 0.3742, 0.1375, 0.3951], ["O", 0.8944, 0.7579, 0.1898], ["Ta", 0.4587, 0.3948, 0.5967], ["La", 0.1452, 0.4433, 0.1397], ["O", 0.5267, 0.2391, 0.9714], ["Ta", 0.2322, 0.0651, 0.8217], ["O", 0.4494, 0.296, 0.7403], ["O", 0.3193, 0.7296, 0.9916], ["Ta", 0.6569, 0.1205, 0.9056], ["Ta", 0.9459, 0.6703, 0.5919], ["O", 0.2241, 0.2562, 0.8299], ["O", 0.2793, 0.7371, 0.6286], ["O", 0.07, 0.0613, 0.8136], ["O", 0.0902, 0.2805, 0.6218], ["Ta", 0.5619, 0.9183, 0.2071], ["O", 0.7233, 0.9109, 0.2518], ["O", 0.55, 0.2705, 0.5087], ["O", 0.0016, 0.2981, 0.1297], ["Ta", 0.0023, 0.689, 0.2882], ["La", 0.1241, 0.435, 0.49], ["Ta", 0.5343, 0.1274, 0.4323], ["O", 0.3117, 0.3189, 0.0724], ["O", 0.5567, 0.0003, 0.5286], ["Ta", 0.1003, 0.3589, 0.7773], ["O", 0.5595, 0.7377, 0.5503], ["La", 0.4567, 0.8852, 0.9471], ["Ta", 0.0256, 0.1854, 0.2508], ["O", 0.7922, 0.03, 0.871], ["La", 0.9242, 0.947, 0.7368], ["O", 0.5446, 0.0884, 0.2612], ["La", 0.349, 0.1448, 0.1767], ["La", 0.7064, 0.6347, 0.1245], ["O", 0.5625, 0.7865, 0.1063], ["O", 0.7015, 0.2636, 0.7959], ["Ta", 0.4451, 0.4363, 0.103], ["La", 0.7933, 0.4769, 0.3885], ["O", 0.2788, 0.9095, 0.8227], ["La", 0.6185, 0.6339, 0.7348], ["La", 0.8418, 0.9468, 0.0766], ["La", 0.703, 0.2363, 0.2016], ["O", 0.934, 0.8259, 0.9138], ["O", 0.6341, 0.6357, 0.3306], ["O", 0.0831, 0.424, 0.9355], ["O", 0.8386, 0.0092, 0.5524], ["La", 0.4141, 0.9032, 0.6471], ["O", 0.8753, 0.7033, 0.4276], ["O", 0.4717, 0.7585, 0.788], ["Ta", 0.4947, 0.6647, 0.419], ["O", 0.8986, 0.5889, 0.0159], ["O", 0.0441, 0.8252, 0.5896], ["O", 0.1486, 0.0933, 0.2011], ["O", 0.5482, 0.0346, 0.8168], ["La", 0.2885, 0.7524, 0.1836], ["O", 0.3335, 0.1104, 0.9497], ["O", 0.3032, 0.0896, 0.6772], ["O", 0.1163, 0.8046, 0.3367], ["O", 0.7631, 0.2126, 0.0182], ["O", 0.3874, 0.448, 0.9222], ["O", 0.1393, 0.3022, 0.3257], ["O", 0.8304, 0.2705, 0.5809], ["O", 0.9322, 0.3333, 0.7866], ["O", 0.3306, 0.7042, 0.3969], ["O", 0.6559, 0.4475, 0.6222], ["O", 0.3498, 0.54, 0.1839], ["O", 0.7619, 0.439, 0.1914], ["O", 0.0115, 0.1153, 0.4196]]}, "structure_after_r2scan": {"lattice_angstrom": [[11.38, 0.008, 0.101], [0.008, 11.279, 0.031], [0.101, 0.031, 11.587]], "sites_fractional": [["O", 0.9004, 0.5104, 0.5817], ["La", 0.2069, 0.144, 0.5047], ["O", 0.5135, 0.8447, 0.3455], ["O", 0.8971, 0.0881, 0.2085], ["Ta", 0.3911, 0.2837, 0.8862], ["O", 0.4926, 0.5125, 0.4644], ["O", 0.7985, 0.7598, 0.6336], ["Ta", 0.8759, 0.6711, 0.8905], ["O", 0.1614, 0.4951, 0.707], ["O", 0.3922, 0.9458, 0.1477], ["O", 0.0901, 0.6343, 0.4962], ["O", 0.9823, 0.523, 0.3164], ["O", 0.2586, 0.9365, 0.4967], ["O", 0.7209, 0.7205, 0.9055], ["La", 0.7266, 0.8623, 0.4517], ["La", 0.8746, 0.369, 0.979], ["O", 0.9768, 0.6706, 0.7527], ["O", 0.792, 0.514, 0.8107], ["Ta", 0.1906, 0.7869, 0.4988], ["O", 0.44, 0.5298, 0.6911], ["O", 0.3191, 0.3551, 0.5384], ["O", 0.8682, 0.2808, 0.3528], ["Ta", 0.7814, 0.3751, 0.7099], ["Ta", 0.8553, 0.1544, 0.4736], ["La", 0.2975, 0.6367, 0.8119], ["O", 0.7153, 0.1102, 0.3967], ["O", 0.1177, 0.643, 0.1693], ["O", 0.5031, 0.322, 0.2], ["O", 0.623, 0.0059, 0.0438], ["O", 0.5811, 0.5101, 0.0408], ["O", 0.3752, 0.141, 0.3928], ["O", 0.8967, 0.7557, 0.1881], ["Ta", 0.4636, 0.397, 0.5952], ["La", 0.1421, 0.4421, 0.1346], ["O", 0.5268, 0.2373, 0.9669], ["Ta", 0.2292, 0.0639, 0.8217], ["O", 0.4546, 0.2941, 0.7359], ["O", 0.3156, 0.7292, 0.9905], ["Ta", 0.6562, 0.1169, 0.9077], ["Ta", 0.9426, 0.6755, 0.5878], ["O", 0.2271, 0.2571, 0.8243], ["O", 0.279, 0.7389, 0.6267], ["O", 0.0667, 0.0575, 0.8156], ["O", 0.0945, 0.2831, 0.6201], ["Ta", 0.5586, 0.9159, 0.2044], ["O", 0.7203, 0.9, 0.2399], ["O", 0.5564, 0.2738, 0.498], ["O", 0.9916, 0.3004, 0.133], ["Ta", 0.0031, 0.6893, 0.2862], ["La", 0.1274, 0.4368, 0.487], ["Ta", 0.5351, 0.1274, 0.4287], ["O", 0.3103, 0.3189, 0.0641], ["O", 0.5531, 0.0047, 0.5314], ["Ta", 0.1029, 0.3605, 0.7736], ["O", 0.5554, 0.7445, 0.5528], ["La", 0.4532, 0.885, 0.9486], ["Ta", 0.0257, 0.1878, 0.2527], ["O", 0.7927, 0.0263, 0.8714], ["La", 0.9231, 0.937, 0.7404], ["O", 0.5486, 0.0878, 0.2612], ["La", 0.3508, 0.1484, 0.1771], ["La", 0.7038, 0.6344, 0.1335], ["O", 0.5456, 0.7764, 0.1138], ["O", 0.7095, 0.2649, 0.8068], ["Ta", 0.447, 0.4328, 0.0945], ["La", 0.7898, 0.4791, 0.3974], ["O", 0.2782, 0.907, 0.8225], ["La", 0.6213, 0.6381, 0.7327], ["La", 0.8434, 0.9523, 0.0757], ["La", 0.7087, 0.238, 0.2096], ["O", 0.9346, 0.8217, 0.9291], ["O", 0.6418, 0.6483, 0.3385], ["O", 0.0823, 0.4199, 0.9321], ["O", 0.8438, 0.0091, 0.5606], ["La", 0.4132, 0.9047, 0.6482], ["O", 0.8801, 0.709, 0.4261], ["O", 0.4727, 0.7586, 0.7897], ["Ta", 0.4968, 0.6714, 0.4223], ["O", 0.8914, 0.5767, 0.0203], ["O", 0.0445, 0.8293, 0.5849], ["O", 0.1487, 0.0986, 0.1972], ["O", 0.5501, 0.0336, 0.8181], ["La", 0.2933, 0.7478, 0.1826], ["O", 0.3327, 0.1091, 0.9448], ["O", 0.2982, 0.0876, 0.6766], ["O", 0.119, 0.802, 0.3368], ["O", 0.7641, 0.1997, 0.0274], ["O", 0.3941, 0.4483, 0.9166], ["O", 0.1399, 0.3075, 0.3203], ["O", 0.8264, 0.2697, 0.5833], ["O", 0.9355, 0.3324, 0.7827], ["O", 0.3304, 0.7006, 0.3982], ["O", 0.6549, 0.4459, 0.6284], ["O", 0.3529, 0.5367, 0.1783], ["O", 0.7497, 0.4431, 0.21], ["O", 0.0135, 0.1194, 0.4204]]}, "run_times": ["r²SCAN and HSE06 on the channel's crystal in our DFT code (8 atoms): 8 s on 16 vCPUs (Intel Xeon).", "melt, quench and vibrations of the glass with PET-MAD, 6 runs (96 atoms): 707 to 2,110 s each on 4 vCPUs (AMD EPYC, Intel Xeon).", "r²SCAN relaxation of the glass in our DFT code, 6 runs (96 atoms): 249 to 568 s each on 16 vCPUs (AMD EPYC).", "levels of the glass in our DFT code, once with HSE06 and twice with dielectric-dependent PBE0, 6 runs (96 atoms): 239 to 573 s each on 16 vCPUs (AMD EPYC, Intel Xeon).", "melt and quench of the insulator on the channel with PET-MAD, 10 runs (270 atoms): 1,051 to 1,424 s each on 16 vCPUs (AMD EPYC).", "r²SCAN relaxation of the stack in our DFT code, 10 runs (366 atoms): 294 to 514 s each on 16 vCPUs (AMD EPYC, Intel Xeon)."]}